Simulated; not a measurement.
{"formula": "TiTaMn2Ir2Al2", "space_group": "P-4m2", "property": "relaxed structure and formation energy", "method": {"name": "r²SCAN", "program": "dft", "known_error": "On magnetic metals in our tests, it missed measured formation enthalpies by 0.08 eV per atom and volumes by 2% on average. Its competing phases and elements may have used one too. Put on one zero, their energies agreed within 0.13 meV per atom in nine of ten, but about one magnetic run in fifty ended in another state."}, "notes": ["A learned potential took the relaxation's first steps, and DFT finished it. No distortion of lower symmetry was looked for, except any that an order of spins or orbitals brings, so the crystal may be unstable against one.", "The values with spin–orbit coupling rest on a further run, with no atom moved and the spins started along c. All the others leave it out.", "The hull is built from a list of measured and predicted phases of these elements, in the same method. Most of those were relaxed by a learned potential and then loosely by DFT, which in a few left the potential's cell as it was.", "In our tests the cohesive energies of 22 transition metals missed by 0.4 eV per atom on average, and a compound carries its elements' errors in proportion.", "A label such as Al1 counts that element's sites, in the structure's order.", "Our list of phases has no other structure of this formula, so none was compared.", "r²SCAN can give a metal moments that are too large, or that the real one lacks, and can choose the wrong order."], "caution": "Some of these results are doubtful; see the notes after them.", "values": {"formation_energy_eV_per_atom": -0.658, "energy_above_hull_meV_per_atom": 21, "cohesive_energy_eV_per_atom": 5.72, "band_gap_eV": 0.0, "states_at_fermi_level_per_eV_per_atom": 0.05, "unenhanced_sommerfeld_coefficient_mJ_per_K2_per_mol_of_atoms": 0.13, "density_g_per_cm3": 11.69, "volume_Å3_per_atom": 13.8, "magnetic_order": "ferromagnetic", "kind_of_order_is_decided_in_this_method": true, "net_moment_μB_per_formula_unit": 1.0, "formation_energy_with_spin_orbit_eV_per_atom": -0.658, "band_gap_with_spin_orbit_eV": 0.0, "states_at_fermi_level_with_spin_orbit_per_eV_per_atom": 0.06, "dimensions_of_bonding": 3, "is_polar": false, "nearest_neighbours_Å": {"Ir–Al": 2.6, "Ti–Ir": 2.6, "Mn–Al": 2.61, "Ti–Mn": 2.61, "Ta–Mn": 2.62}, "neighbours": {"Ti": "4 Ir at 2.60 Å, 4 Mn at 2.61 Å and 6 Al (2 at 3.01 and 4 at 3.03 Å)", "Ta": "4 Mn at 2.62 Å, 4 Ir at 2.63 Å and 6 Al (2 at 3.01 and 4 at 3.03 Å)", "Mn": "2 Ti at 2.61 Å, 4 Al (2 at 2.61 and 2 at 2.62 Å), 2 Ta at 2.62 Å and 6 Ir (1 at 2.97, 4 at 3.03 and 1 at 3.04 Å)", "Ir": "2 Ti at 2.60 Å, 4 Al (2 at 2.60 and 2 at 2.63 Å), 2 Ta at 2.63 Å and 6 Mn (1 at 2.97, 4 at 3.03 and 1 at 3.04 Å)", "Al1": "4 Ir at 2.60 Å, 4 Mn at 2.61 Å, 2 Ta at 3.01 Å and 4 Ti at 3.03 Å", "Al2": "4 Mn at 2.62 Å, 4 Ir at 2.63 Å, 2 Ti at 3.01 Å and 4 Ta at 3.03 Å"}, "lowest_mixture_of_other_formulas": [{"formula": "TiMnIrAl", "space_group": "I-4m2", "share_of_atoms": 0.5, "formation_energy_eV_per_atom": -0.745, "structure_is_from": "OQMD"}, {"formula": "MnIr2Al4", "space_group": "R-3m", "share_of_atoms": 0.219, "formation_energy_eV_per_atom": -0.848, "structure_is_from": "Alexandria"}, {"formula": "Ta3Ir", "space_group": "Pm-3n", "share_of_atoms": 0.167, "formation_energy_eV_per_atom": -0.542, "structure_is_by_analogy": true}, {"formula": "Mn3Ir", "space_group": "Pm-3m", "share_of_atoms": 0.083, "formation_energy_eV_per_atom": -0.363, "structure_is_by_analogy": true}, {"formula": "Mn", "share_of_atoms": 0.031}], "energy_above_that_mixture_meV_per_atom": 21}, "structure": {"cell": {"a": 4.285, "c": 6.013}, "sites": [["Ti", "1a", 0, 0, 0], ["Ta", "1c", 0.5, 0.5, 0.5], ["Mn", "2g", 0, 0.5, 0.2481], ["Ir", "2g", 0, 0.5, 0.7537], ["Al", "1b", 0.5, 0.5, 0], ["Al", "1d", 0, 0, 0.5]], "relaxed_in": "r²SCAN", "before_relaxation": {"source": "a calculated one from the Open Quantum Materials Database", "space_group": "P-4m2", "cell": {"a": 4.288, "c": 6.058}, "sites": [["Ti", "1a", 0, 0, 0], ["Ta", "1c", 0.5, 0.5, 0.5], ["Mn", "2g", 0, 0.5, 0.2475], ["Ir", "2g", 0, 0.5, 0.7539], ["Al", "1b", 0.5, 0.5, 0], ["Al", "1d", 0, 0, 0.5]]}}, "notes_on_the_results": {"notes": ["The states at the Fermi level are averaged over about 0.1 eV. Its bands overlap so little that this average may be what gives it most of them, so they and the Sommerfeld coefficient are only rough.", "The formation energy is relative to ω-Ti (lower in r²SCAN than its usual form), bcc Ta, antiferromagnetic δ-Mn (lower in r²SCAN than its usual form), fcc Ir and fcc Al.", "In its magnetic order, a distortion shifts atoms by up to 0.05 Å, which is averaged out in the structure that is given.", "Any gap is under 0.05 eV, as the valence and conduction bands touch or nearly do.", "With spin–orbit coupling any gap is at most 0.04 eV."]}, "run_times": {"relaxation_and_ground_state": ["The learned potential PET-OMat, first guess at the structure, which DFT may not use (8 atoms): 11 s on 4 vCPUs (Intel Xeon).", "r²SCAN single point, 11 runs: from 12 s (8 atoms, 392 k-points, light settings) to 61 s (16 atoms, 196 k-points, spin-polarised, light settings) on 4 vCPUs (AMD EPYC), summing to 5.3 min.", "r²SCAN single point, 11 runs (spin-polarised): from 13 s (16 atoms, 196 k-points, light settings) to 2.0 min (16 atoms, 250 k-points, light settings) on 16 vCPUs (AMD EPYC), summing to 10 min.", "r²SCAN relaxation, 9 runs (spin-polarised): from 13 s (8 atoms, 360 k-points, 4 steps) to 3.3 min (32 atoms, 90 k-points, 7 steps) on 16 vCPUs (AMD EPYC), summing to 11 min.", "r²SCAN single point, with its SCF unconverged (16 atoms, 196 k-points, spin-polarised, light settings): 7.6 min on 4 vCPUs (AMD EPYC).", "r²SCAN single point, 2 runs (spin-polarised, light settings): 2.7 min (16 atoms, 196 k-points) and 7.1 min (32 atoms, 128 k-points) on 16 vCPUs (AMD EPYC).", "r²SCAN single point, 2 runs (8 atoms, spin-polarised, light settings): 37 s (400 k-points) and 48 s (392 k-points) on 4 vCPUs (AMD EPYC).", "r²SCAN single point with band energies, 2 runs (32 atoms, 192 k-points, spin-polarised): 1.8 min (bands at 8 k-points) and 2.9 min (bands at 60 k-points) on 16 vCPUs (AMD EPYC).", "r²SCAN single point with density of states (32 atoms, 75 k-points, 600-point k-mesh for the density of states, spin-polarised): 3.9 min on 16 vCPUs (AMD EPYC).", "r²SCAN+SOC single point with density of states (32 atoms, 75 k-points, 600-point k-mesh for the density of states): 29 min on 16 vCPUs (AMD EPYC).", "r²SCAN+SOC single point with band energies (32 atoms, 75 k-points, bands at 14 k-points): 16 min on 16 vCPUs (AMD EPYC).", "Together these used 24 vCPU-hours."]}}